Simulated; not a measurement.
{"formula": "Sr2Pt4Ga3Sn", "space_group": "P-4m2", "property": "Mössbauer parameters", "of": {"nucleus": "119Sn"}, "method": {"name": "r²SCAN", "program": "dft", "known_error": "In our tests its isomer shifts missed 27 measured ones by 0.12 mm/s on average, and its splittings were typically a quarter off, and too large for tin(II)."}, "notes": ["The parameters are for atoms at rest. Velocities are for the γ ray of 23.87 keV. The splitting has the sign of eQVzz, for the excited level's tabulated quadrupole moment Q of −132 mb (Stone, IAEA, INDC(NDS)-0833, 2021).", "The isomer shift is against CaSnO₃ or SnO₂, from the density at the nucleus by a straight line that is fitted to the measured shifts of 27 sites. How well it ranks similar crystals hasn't been tested.", "Spin–orbit coupling is left out, which can move the gradients at and beside Pt and Sn. In our tests it moved some heavy elements' by next to nothing, and Bi's in Bi₂Se₃ by over half."], "structure": {"cell": {"a": 4.48, "c": 10.264}, "sites": [["Sr", "2g", 0, 0.5, 0.2389], ["Pt", "1a", 0, 0, 0], ["Pt", "1b", 0.5, 0.5, 0], ["Pt", "2g", 0, 0.5, 0.6376], ["Ga", "1c", 0.5, 0.5, 0.5], ["Ga", "2g", 0, 0.5, 0.882], ["Sn", "1d", 0, 0, 0.5]], "relaxed_in": "r²SCAN", "starting_structure": "a calculated one from the Alexandria database"}, "values": {"sites": {"Sn": {"isomer_shift_mm_per_s": 1.71, "quadrupole_splitting_mm_per_s": 0.64, "Vzz_1e21_V_per_m2": -7.73, "asymmetry": 0, "Vzz_axis": "along c"}}}, "ground_state": {"method": "r²SCAN", "program": "dft", "energy_above_hull_meV_per_atom": 11, "magnetic_order": "none"}, "notes_on_the_results": {"notes": ["By Löwdin's projections, Sn's valence shell holds 1.30 s and 2.63 p electrons, of which the p orbital along the axis of Vzz holds 0.96 electrons, and the two across it 0.84 each on average. These counts move charge from anions to cations, so they compare only between sites with like neighbours, and to about 0.03 electron. In our tests an imbalance of under 0.2 electron followed the gradient poorly. In a few test crystals an s electron was worth about +3.6 mm/s of shift, and a p electron −0.4."]}, "run_times": {"this_property": ["r²SCAN single point with electric field gradients, 2 runs (10 atoms): 14 s (968 k-points) and 23 s (1,960 k-points) on 16 vCPUs (AMD EPYC).", "r²SCAN single point (10 atoms, 432 k-points): 39 s on 4 vCPUs (AMD EPYC).", "Together these used 12 vCPU-minutes."]}}